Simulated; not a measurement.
{"formula": "MgZr3PdPt2In2", "space_group": "Amm2", "property": "plasma frequency and Fermi velocity", "method": {"name": "r²SCAN", "program": "The DFT code and BoltzTraP2 26.3.1", "known_error": "In our tests on 28 metals, its plasma frequencies missed the measured ones by 13% in the median and were mostly too high, most of all in the magnets Fe and FeSn, at 1.7 and 2.6 times the measured."}, "notes": ["BoltzTraP2 interpolated the bands from 200 irreducible k-points. The sums over the Fermi surface are at 300 K, without spin–orbit coupling. The plasma frequency is Drude's, unscreened. All electrons are taken to have one mean free path λ, which isn't calculated. Correlations that make electrons heavier are left out."], "structure": {"cell": {"a": 3.575, "b": 13.133, "c": 7.392}, "sites": [["Mg", "2a", 0, 0, 0], ["Zr", "2b", 0.5, 0, 0.3338], ["Zr", "4e", 0.5, 0.1997, 0.9545], ["Pd", "2b", 0.5, 0, 0.7464], ["Pt", "4d", 0, 0.1629, 0.2378], ["In", "4d", 0, 0.1329, 0.6154]], "relaxed_in": "r²SCAN", "starting_structure": "a calculated one from the Open Quantum Materials Database"}, "values": {"plasma_frequency_eV": 3.13, "rms_fermi_velocity_1e5_m_per_s": 4.12, "resistivity_times_mean_free_path_1e-16_ohm_m2": 23.3, "lowest_plasma_frequency_eV": 1.31, "highest_plasma_frequency_eV": 4.94, "resistivity_times_mean_free_path_along_best_axis_1e-16_ohm_m2": 10.5, "resistivity_times_mean_free_path_along_worst_axis_1e-16_ohm_m2": 90.5}, "ground_state": {"method": "r²SCAN", "program": "dft", "energy_above_hull_meV_per_atom": 21, "magnetic_order": "none"}, "notes_on_the_results": {"notes": ["The plasma frequency is 4.94 eV along a, 1.82 along c and 1.31 along b, with a root mean square of 3.13. On their own k-mesh, these sums have 0.43 states per eV and atom at the Fermi level.", "The resistivity times λ is 10.5 × 10⁻¹⁶ Ω m² along a, 43.9 along c and 90.5 along b, with a harmonic mean of 23.3."]}, "run_times": {"this_property": ["r²SCAN single point with band energies (9 atoms, 256 k-points, bands at 84 k-points): 36 s on 4 vCPUs (AMD EPYC).", "r²SCAN single point with band energies, 2 runs (9 atoms, 256 k-points): 17 s (bands at 200 k-points) and 29 s (bands at 320 k-points) on 16 vCPUs (AMD EPYC).", "BoltzTraP2, band interpolation and Boltzmann transport, 2 runs (9 atoms, 5 bands): 4 s (84 irreducible k-points) and 4 s (200 irreducible k-points) on 4 vCPUs (AMD EPYC).", "Together these used 15 vCPU-minutes."]}}